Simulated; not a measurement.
{"formula": "YPS4", "space_group": "I4_1/acd", "property": "core-level shift in X-ray photoemission", "of": {"line": "S 2p", "reference": "2H-TaS₂, in space group 194"}, "method": {"name": "r²SCAN without spin–orbit coupling, with a core electron taken out of one atom in a supercell of 48 atoms, and the valence electrons relaxed (ΔSCF). Our own script subtracts the reference crystal's result", "program": "VASP 6.6.1, with our DFT code and pydefect 0.10.1 for a charged supercell's images", "known_error": "In our tests on 31 lines of mostly covalent crystals with a gap and no oxygen or halogen, it missed the measured shifts by 0.3 eV on average, usually too high, and by about 0.9 in diamond, AlN and ZnS, while in ionic oxides most shifts were about 1 eV too high."}, "notes": ["The hole leaves the supercell charged. The screening part includes a correction of +0.37 eV for its periodic images, with the electrons' permittivity of 5.3 to 5.7 that our DFT code gives in r²SCAN.", "Counted from the valence band's top, as the known error's measurements of such crystals are too, a shift tells as much of that top as of the atom's charge. Counted from the Fermi level, as most spectra are, the line would lie higher by up to that top's real distance from the conduction band. The top is r²SCAN's, whose error differs between kinds of state, so a small shift between two crystals with unlike tops may be the functional's.", "The sites of S are numbered as the structure lists them, and a value without a site is the mean over its atoms.", "A positive shift is a higher binding energy than the reference's. The initial-state part is from the level's depth in the ground state, and the screening part is positive where the hole is screened less well than in the reference. Satellites, vibrations and surfaces are left out.", "The level's depth is from the crystal's own cell, and the screening part from two runs of the supercell with the same settings, with the hole and without. There the hole's atom is a species of its own, and the others may have softer PAW files.", "The reference was calculated at its measured structure.", "The remaining notes are on the crystal's structure and ground state.", "The gap in r²SCAN is typically 20 to 30% too narrow, by our tests."], "caution": "The crystal's structure or ground state is in some doubt; see the notes after the results.", "values": {"binding_energy_from_the_valence_band_top_eV": 160.91, "binding_energy_shift_eV": 0.1, "initial_state_part_eV": -0.76, "screening_part_eV": 0.87, "binding_energy_from_the_valence_band_top_by_site_eV": {"S1": 160.95, "S2": 160.88}, "binding_energy_shift_by_site_eV": {"S1": 0.14, "S2": 0.07}, "initial_state_part_by_site_eV": {"S1": -0.74, "S2": -0.78}, "screening_part_by_site_eV": {"S1": 0.88, "S2": 0.85}, "counted_from": "the valence band's top", "reference_counted_from": "the Fermi level"}, "structure": {"origin_choice": 2, "cell": {"a": 10.74, "c": 19.095}, "sites": [["Y", "8a", 0, 0.25, 0.375], ["Y", "8b", 0, 0.25, 0.125], ["P", "16e", 0.0377, 0, 0.25], ["S", "32g", 0.0661, 0.0043, 0.8391], ["S", "32g", 0.0882, 0.1133, 0.0034]], "relaxed_in": "r²SCAN", "starting_structure": "a measured one from the Crystallography Open Database"}, "ground_state": {"method": "r²SCAN", "program": "our DFT code", "energy_above_hull_meV_per_atom": 0, "magnetic_order": "none"}, "notes_on_the_results": {"notes": ["The remaining notes are on the crystal's structure and ground state.", "Only estimates put some other structures of this formula higher, so one may still be lower. They rest on stored DFT results in our DFT code's r²SCAN+rVV10, shifted by a fit to the scale of our DFT code's r²SCAN. Only the shift depends on structures that a learned potential relaxed."]}, "run_times": {"this_property": ["Our DFT code, r²SCAN DFPT permittivity and Born charges with their ground state (48 atoms, 16 k-points, further k-points of its own for the field's response): 44 s on 16 vCPUs (AMD EPYC).", "pydefect, image-charge correction: 1 s on 4 vCPUs (Intel Xeon).", "Its runs, timed or not, include those on its reference."]}}